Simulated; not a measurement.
{"formula": "Cu2AlS3", "space_group": "Cc", "property": "orbital make-up of the electronic states", "method": {"name": "r²SCAN, with Löwdin's projections of the states", "program": "our DFT code", "known_error": "In our tests on 61 crystals, our DFT code and VASP agreed within 0.05 eV on a centre and 1 point on a share nine times in ten, but another choice of orbitals often changes a share by 10 to 60% of itself, and typically moves a centre by 0.1 eV, or by 0.3 for an early metal's d and 0.7 for a metal's p."}, "notes": ["Our DFT code projects the states on free atoms' orbitals, made orthogonal by Löwdin's method, and our own script averages over energy, so counts and shares are approximate.", "A shell's centre is the mean energy of the middle 80% of its filled states, over all its element's atoms, and its marks are the means around their 10% and 90% points. Its count includes its share of the bonds, so a formally empty shell has one too.", "Energies are from the Fermi level, and states are counted down to −12 eV, or −17 for Al 3p and S 3p. A shell may have gaps between its marks, so its centre is a mean and needn't be a level. Weight in a distant band can pull a mark far out, and the centre too.", "Densities of states are of both spins, and are converged to about 5%, except beside narrow peaks and in dips. Those at the Fermi level are averaged over about 0.1 eV, so beside a steep edge they take in its tail.", "The rest of the states lies in shells that aren't named, such as most elements' outer s, or in no orbital, as between the atoms. Most metals' empty p shells aren't projected on, so their neighbours' counts and shares take in part of that weight."], "structure": {"cell": {"a": 6.46, "b": 11.163, "c": 6.399, "beta": 109.7}, "sites": [["Cu", "4a", 0, 0.083, 0], ["Cu", "4a", 0.0138, 0.249, 0.502], ["Al", "4a", 0.0166, 0.4147, 0.0103], ["S", "4a", 0.385, 0.0814, 0.1309], ["S", "4a", 0.3864, 0.2499, 0.6276], ["S", "4a", 0.386, 0.4155, 0.127]], "relaxed_in": "r²SCAN", "starting_structure": "a calculated one from the Alexandria database"}, "values": {"filled_shells": {"Cu 3d": {"electrons_per_atom": 9.6, "centre_eV": -2.17, "lower_mark_eV": -4.0, "upper_mark_eV": -0.8}, "Al 3p": {"electrons_per_atom": 1.6, "centre_eV": null, "lower_mark_eV": null, "upper_mark_eV": -1.9}, "S 3p": {"electrons_per_atom": 4.8, "centre_eV": -3.8, "lower_mark_eV": -5.8, "upper_mark_eV": -0.8}}, "states_at_the_fermi_level_per_eV_per_atom": 0.56, "mean_states_per_eV_per_atom_in_ranges_from_the_fermi_level": {"−1.5 to 0 eV": 0.92, "−0.3 to 0 eV": 0.6, "0 to 0.3 eV": 0.48, "0 to 1.5 eV": 0.11}, "shares_at_the_fermi_level_percent": {"S 3p": 50, "Cu 3d": 45, "Al 3p": 1, "the rest": 4}, "states_at_the_fermi_level_per_eV_per_atom_of_its_element": {"Cu 3d": 0.75, "Al 3p": 0.047, "S 3p": 0.56}}, "ground_state": {"method": "r²SCAN", "program": "our DFT code", "energy_above_hull_meV_per_atom": 3, "magnetic_order": "none"}, "notes_on_the_results": {"notes": ["Part of Al 3p lies far down, among the s bands, which pull its lower mark down to −13.8 eV, and can pull its centre too, which comes out at −7.31 eV, so neither is given as a value.", "Within 1.5 eV of the Fermi level the density of states, per eV and atom and averaged over about 0.1 eV, is highest (1.23) at −1.05 eV. It stays above half of that from −2.38 to −0.23 eV, which reaches beyond those 1.5 eV. Within 1.5 eV of the Fermi level it is lowest (0.000) at the upper end of that range."]}, "run_times": {"this_property": ["Our DFT code, r²SCAN single point with density of states (12 atoms, 294 k-points, 1,584-point k-mesh for the density of states): 77 s on 16 vCPUs (AMD EPYC)."]}}